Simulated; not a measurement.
{"formula": "Na6BaO4", "space_group": "P4_2/nmc", "property": "refractive index and optical absorption", "method": {"name": "r²SCAN by independent particles, moved to HSE06's gap, without excitons, local fields, phonons or spin–orbit coupling", "program": "dft", "known_error": "In our tests on 54 crystals with direct gaps over 1.2 eV, it missed the refractive index measured below the gap by 3% on average, while Abbe numbers were about a quarter too high, and absorption near the edge was often only half the measured."}, "notes": ["The onsets share the error of HSE06's gap. In our tests on 150 semiconductors to which it gave 1 to 4 eV, HSE06 missed the measured gap by 0.3 eV on average, and was up to about 1 eV too narrow in ionic ones.", "The remaining notes are on the crystal's structure and ground state.", "The gap in r²SCAN is typically 20 to 30% too narrow, by our tests."], "caution": "The crystal's structure or ground state is in some doubt; see the notes after the results.", "values": {"refractive_index_at_long_wavelengths": 1.71, "electronic_permittivity": 2.93, "refractive_index_at_589_nm": 1.77, "refractive_index_at_589_nm_by_polarisation": {"across c": 1.77, "along c": 1.75}, "birefringence_at_long_wavelengths": 0.024, "birefringence_at_589_nm": 0.027, "abbe_number": 17, "onset_of_direct_absorption_at_1_per_μm_eV": 3.62, "onset_above_band_gap_eV": 0.57, "onset_of_direct_absorption_at_10_per_μm_eV": 4.05, "direct_absorption_at_589_nm_per_μm": 0, "efficiency_of_an_ideal_solar_cell_0.5_μm_thick_by_direct_absorption_percent": 1.2}, "structure": {"origin_choice": 2, "cell": {"a": 8.018, "c": 5.617}, "sites": [["Na", "4d", 0.25, 0.25, 0.2314], ["Na", "8f", 0.5356, 0.4644, 0.25], ["Ba", "2a", 0.75, 0.25, 0.75], ["O", "8g", 0.25, 0.0189, 0.4832]], "relaxed_in": "r²SCAN", "starting_structure": "a calculated one from the Materials Project"}, "ground_state": {"method": "r²SCAN", "program": "dft", "energy_above_hull_meV_per_atom": 32, "magnetic_order": "none"}, "notes_on_the_results": {"notes": ["Every transition is moved up by 0.90 eV, which makes the least direct gap 3.19 eV, as in HSE06. The band gap in HSE06 is 3.05 eV, and without phonons nothing is absorbed between the two.", "The transition across r²SCAN's least direct gap, at Γ, is forbidden or nearly so: its Kane energy 2|p|²/m is under 0.01 eV. The first transition at that point whose mean Kane energy is 1 eV or more lies 0.48 eV higher.", "Direct absorption that is under 1 per μm, but can still matter in a thick piece, begins at the least direct gap of 3.19 eV.", "The polarisations' onsets lie close together: their spread, from where one reaches 1 per μm to where all do, is 0.04 eV.", "Up to 10 eV, the mean ε₂, smoothed by 0.1 eV, has peaks of 4.0 at 6.5 eV and 1.8 at 8.6 eV.", "Sunlight (AM1.5G) offers 1.6 mA/cm² above the band gap of 3.05 eV, of which a film 500 nm thick on a mirror, with no reflection at its front, absorbs 0.5 by direct transitions. With only the radiative loss of a perfect absorber with that gap, a film's efficiency would be 1.2%.", "The remaining notes are on the crystal's structure and ground state.", "Learned potentials relaxed some other structures of this formula and put them higher, and DFT didn't calculate them, so one may still be lower."]}, "run_times": {"this_property": ["HSE06 single point with band energies (22 atoms, 36 k-points, bands at 5 k-points): 26 s on 16 vCPUs (Intel Xeon).", "r²SCAN single point with independent-particle optics (22 atoms, 48 k-points, 12-point k-mesh for the optics, 172 bands, k·p interpolation between the k-points): 3.2 min on 4 vCPUs (Intel Xeon).", "r²SCAN single point with independent-particle optics (22 atoms, 48 k-points, 1 k-point for the optics, 43 empty bands): 27 s on 4 vCPUs (Intel Xeon).", "Together these used 21 vCPU-minutes."]}}